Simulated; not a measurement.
{"material": "amorphous C₅₁H₂₀Si₁₆N₁₃ at 2.572 g/cm³", "nominal_atomic_percent": {"C": 51.0, "H": 20.0, "N": 13.0, "Si": 16.0}, "how_its_cells_were_made": "Learned potentials (NEPs) cooled 6 melts of about 115 atoms (starting temperature 4000 K) at 8.8 to 35 K/ps, at the stated density. Of several coolings of each, the amorphous one of lowest energy was annealed by the learned potential PET-MAD. The amorphous ones were 6 from NEP89. VASP, in r²SCAN+rVV10 without spin, then relaxed each glass's atoms at 0 K. Springs hindered gas molecules from forming while it was hot. The density is an input. So fast a quench leaves far more dangling bonds than a real film has, and the composition may really crystallise or unmix.", "caution": "Some of these results are doubtful; see the notes after them.", "cell": "Number 3 of 6. One cell's values scatter about the glass's.", "atoms_in_the_cell": {"C": 58, "H": 23, "N": 15, "Si": 18}, "structure": {"method": "A learned potential's quench, last relaxed in r²SCAN+rVV10 by our DFT code.", "cubic_cell_side_angstrom": 9.75, "positions_angstrom": {"C": [[6.49, 5.61, 1.19], [4.8, 5.47, 7.44], [0.88, 3.46, 3.2], [1.4, 2.11, 2.86], [9.42, 8.04, 3.66], [9.48, 3.47, 2.18], [2.57, 1.77, 2.26], [9.41, 1.16, 4.2], [4.06, 6.38, 4.75], [9.51, 5.35, 8.72], [5.31, 3.54, 0.43], [8.62, 5.89, 2.41], [7.42, 5.75, 0.09], [1.44, 3.34, 9.58], [9.23, 4.78, 1.55], [7.56, 6.74, 8.91], [4.57, 2.45, 4.58], [4.06, 1.32, 9.75], [9.14, 2.5, 4.86], [0.17, 3.57, 4.54], [7.03, 6.14, 4.95], [4.39, 2.55, 0.78], [9.16, 6.91, 3.08], [3.48, 2.77, 1.83], [6.83, 2.4, 5.82], [9.74, 3.04, 9.34], [3.66, 6.46, 7.37], [7.11, 5.97, 2.42], [9.42, 7.28, 7.28], [3.88, 2.27, 5.87], [1.91, 2.61, 7.43], [2.39, 2.4, 6.0], [1.91, 4.49, 2.78], [3.28, 4.07, 2.29], [0.32, 4.73, 5.35], [1.29, 5.63, 5.04], [8.65, 4.95, 0.16], [1.98, 5.56, 3.78], [8.79, 6.48, 8.17], [5.33, 4.76, 1.15], [1.14, 7.12, 7.18], [6.62, 3.18, 3.51], [8.18, 2.44, 5.96], [2.18, 3.88, 8.31], [4.64, 2.18, 6.95], [6.06, 1.77, 6.92], [6.06, 2.69, 4.62], [9.17, 1.97, 0.34], [3.12, 6.24, 3.66], [3.31, 7.01, 5.91], [4.0, 6.41, 2.51], [4.24, 5.03, 2.0], [1.72, 6.88, 5.77], [5.1, 6.89, 3.59], [6.43, 6.28, 3.6], [9.38, 2.18, 1.7], [8.92, 4.0, 8.68], [0.28, 1.18, 2.8]], "H": [[6.57, 1.86, 7.88], [0.82, 2.55, 7.37], [4.62, 4.57, 6.84], [4.43, 5.39, 5.03], [4.73, 1.23, 8.9], [5.76, 5.89, 7.13], [8.11, 6.09, 4.95], [6.02, 3.31, 2.63], [4.38, 1.65, 3.86], [8.56, 2.12, 6.92], [6.71, 6.93, 5.62], [4.12, 3.33, 4.12], [4.19, 2.35, 7.9], [2.12, 3.28, 5.42], [6.06, 3.35, 9.42], [7.15, 1.48, 1.77], [7.66, 3.44, 3.44], [9.48, 4.82, 6.25], [1.36, 7.67, 5.1], [3.24, 3.89, 8.6], [4.94, 5.14, 8.46], [6.66, 5.19, 5.36], [8.01, 3.71, 8.16]], "N": [[2.09, 6.16, 0.26], [2.43, 9.63, 4.49], [1.25, 0.09, 9.12], [6.3, 9.16, 0.55], [4.45, 9.45, 2.47], [5.04, 9.3, 5.17], [7.62, 9.2, 5.82], [7.04, 9.22, 3.24], [3.2, 9.31, 7.29], [5.71, 8.62, 7.72], [3.9, 8.17, 0.03], [0.57, 0.0, 6.54], [8.19, 9.52, 8.36], [1.96, 8.55, 1.94], [8.87, 9.12, 1.12]], "Si": [[3.47, 8.88, 5.64], [8.33, 9.38, 4.33], [2.24, 1.58, 9.06], [1.27, 0.91, 5.29], [1.59, 8.95, 7.67], [8.86, 8.96, 6.9], [2.82, 0.03, 2.81], [6.93, 8.46, 8.9], [4.15, 8.06, 8.11], [7.37, 0.03, 1.68], [4.66, 9.5, 0.77], [6.11, 9.67, 6.44], [0.37, 9.05, 2.26], [1.95, 5.81, 8.24], [1.3, 4.85, 1.02], [5.47, 8.75, 3.62], [9.33, 0.29, 9.51], [2.95, 7.34, 1.15]]}}, "density": {"method": "It's an input.", "g_per_cm3": 2.57}, "pressure": {"method": "The static pressure at that density, in r²SCAN+rVV10 by our DFT code.", "known_error": "It was within 1.5 GPa of VASP's in 19 films. It depends on the quench, and isn't a prediction of a deposited film's stress.", "gpa": 9.5}, "thermal_conductivity": {"method": "Calculated by the harmonic theory of Allen and Feldman, in r²SCAN+rVV10 without spin, by our plane-wave PAW DFT code. That relaxed the cell's atoms again at its volume, to 0.003 eV/Å, and found its force constants by perturbation theory, at 500 eV and the k-point (¼, ¼, ¼). They were interpolated to 4×4×4 wavevectors. The long-ranged forces of the Born charges are left out in this cell, where the filled and empty levels at that k-point, which may be a defect's, lie within 0.5 eV, and the levels there are smeared by 0.05 eV. A mode's diffusivity sums its couplings to the others by the heat flux, and we gave that sum's delta function a Gaussian's standard deviation of 2.3 meV, which is four spacings of the lower half of the modes. The modes have Bose–Einstein statistics, and the structure is frozen at every temperature. Anharmonicity, the long free paths of sound waves, any electrons' heat and a film's interfaces are left out.", "known_error": "It failed its check, and can read far too low. For 17 films of silicon nitride, silicon and carbon at room temperature, it gave a median 0.7 of the measured value, and 0.4 to 1.0 for eight in ten. It told them apart no better than one constant does. Hydrogenated silicon came out at a third of the measured value, and a bulk diamond-like carbon at under a tenth. Three carbon films read 0.8 to 1.5 at room temperature, and 0.4 to 0.9 at 100 K.", "cautions": ["Some of these results are doubtful; see the notes after them."], "at_300_k_w_per_m_k": 1.24, "along_x_y_and_z_at_300_k_w_per_m_k": [1.47, 1.02, 1.21], "by_temperature_w_per_m_k": {"100 K": 0.427, "150 K": 0.706, "200 K": 0.931, "250 K": 1.1, "300 K": 1.24, "400 K": 1.41, "500 K": 1.52, "600 K": 1.59}, "notes_on_the_results": {"cautions": ["In this cell, halving or doubling the Gaussian changes the value at 100 K by 16%."]}}, "notes_on_the_results": {"caution": ["Some or all of this glass's cells have partly unmixed, into domains about as wide as a cell. So the values can depend on the cell's size, and needn't be a uniform glass's."]}, "run_times": ["r²SCAN+rVV10 relaxation, perturbation theory and Allen–Feldman sums in our DFT code (114 atoms): 507 s on 16 vCPUs (AMD EPYC)."]}